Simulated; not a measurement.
{"material": "amorphous Ta₀.₉B₀.₁O₂.₄ on Si", "family": "amorphous insulators on silicon, germanium and other cubic channels", "design": {"channel": "Si", "host": "Ta", "guest": "B", "share": 0.1, "nitrogen": 0}, "what": "band alignment of amorphous Ta₀.₉B₀.₁O₂.₄ and Si(001), as the mean of 10 stacks", "method": "A stack is periodic, with two abrupt interfaces on Si(001), and has no native oxide, interlayer, hydrogen or fixed charge. The insulator has just enough extra anions to take the electrons of the faces' cut bonds. The insulator was melted and quenched between the faces by the learned potential PET-MAD, with every mass set to 25 u, under restraints that keep the channel whole, its back bonds free of anions, the anions apart and the film unpolarised. Then r²SCAN relaxed it for up to about eight steps at one k-point, with the channel's inner planes held, and lined up the two sides by the potentials at their atoms. The insulator's edges are medians over 6 cells of the glass alone, which PET-MAD quenched and r²SCAN relaxed. They are from PBE0 with 1/ε∞ of exact exchange, in one snapshot of PET-MAD's zero-point and 300 K vibrations. The channel's edges are HSE06's at r²SCAN's lattice, with the valence edge raised as spin–orbit coupling raises r²SCAN's. The code is our DFT code, but for the channel's lattice and spin–orbit shift and the glass's ε∞, which are VASP's. The optical permittivity is from r²SCAN in VASP.", "check_against_measurements": {"summary": "This method failed its check, against internal photoemission from one group on 12 channels and photoemission from seven groups on silicon. Between channels, a change in the insulator's conduction edge over the channel's valence edge was 0.68 eV off (root mean square), where 0.5 was allowed and predicting no change gives 0.70. A change of insulator was 0.69 eV off for electrons, against 0.64, and 0.87 for holes, against 0.92. Without silica, both were about twice as far off as predicting no change. Against internal photoemission, the conduction edges of insulators other than silica lay 0.5 eV too low on silicon, on average, and 0.5 eV too high on germanium. Barriers for holes were 0.7 eV too high on average, and Al₂O₃'s and HfO₂'s on silicon 0.9 to 2.3 eV too high. Nine of the alloy channels weren't compared, SiGe among them. The channel's gap, which the barrier for electrons subtracts, is unchecked, as are the density, the permittivity and the bonds.", "properties": {}}, "caveats": ["The potential feels no long-range field, and it sets where the ions near the interface end up, and so the interface's dipole. Melting eight pairs again in r²SCAN moved their mean barriers by up to 0.7 eV, and the standard errors leave that out.", "A stack has a gap if r²SCAN gives it over 0.3 eV at its one k-point. The others are averaged in, and the mean is unsound if they are the majority.", "By our own rule, a cell is partly crystallised if its cations' strongest Bragg peak is over half a perfect crystal's. Glassy ones have 0.15 to 0.4 of it, and some lie between.", "The hybrid's gaps of these glasses can miss those of real films by about 2 eV either way. Silica's is 9.9 eV against a measured 8.9 (Afanas'ev and Stesmans, 2000)."], "against_photoemission": "This very pair wasn't compared. In the check's Ta₂O₅ on Si, the barrier for holes is 0.53 eV above one group's measured value. This design may miss by another amount.", "percent_of_stacks_with_a_gap": 80.0, "channel_gap_ev": 1.117, "values": {"electron_barrier_ev": 0.536, "hole_barrier_ev": 3.937, "insulator_gap_ev": 5.59, "density_g_cm3": 6.469, "optical_permittivity": 3.81}, "standard_errors_of_sampling": {"electron_barrier_ev": 0.123, "hole_barrier_ev": 0.133, "insulator_gap_ev": 0.094, "density_g_cm3": 0.097, "optical_permittivity": 0.046}, "standard_deviation_between_stacks_ev": 0.363, "with_the_glass_edges_from": {"r2scan": {"electron_barrier_ev": -0.141, "hole_barrier_ev": 3.027}, "hse06": {"electron_barrier_ev": 0.244, "hole_barrier_ev": 3.713}, "dielectric_dependent_pbe0_at_rest": {"electron_barrier_ev": 0.674, "hole_barrier_ev": 4.158}}, "partly_crystallised_but_counted_with_the_rest": {"stacks": "0 of 10", "cells_of_the_glass": "0 of 6"}, "definitions": "The barrier for holes is the channel's valence edge less the insulator's, and that for electrons is the insulator's conduction edge less the channel's. By our own rule, the glass's valence edge passes over one filled level for every 20 anions, which in oxides usually puts it 0.2 to 0.7 eV under the highest, and with nitrogen can put it further. Its conduction edge passes over up to as many empty levels that are spread over fewer than ten atoms.", "run_times": ["r²SCAN and HSE06 on the channel's crystal in our DFT code (8 atoms): 26 s on 16 vCPUs (Intel Xeon).", "melt, quench and vibrations of the glass with PET-MAD, 6 runs (102 atoms): 1,317 to 2,329 s each on 4 vCPUs (AMD EPYC, Intel Xeon).", "r²SCAN relaxation of the glass in our DFT code, 6 runs (102 atoms): 221 to 754 s each on 16 vCPUs (AMD EPYC, Intel Xeon).", "levels of the glass in our DFT code, once with HSE06 and twice with dielectric-dependent PBE0, 6 runs (102 atoms): 272 to 365 s each on 16 vCPUs (AMD EPYC, Intel Xeon).", "melt and quench of the insulator on the channel with PET-MAD, 10 runs (213 atoms): 473 to 894 s each on 16 vCPUs (Intel Xeon).", "r²SCAN relaxation of the stack in our DFT code, 10 runs (213 atoms): 121 to 299 s each on 16 vCPUs (AMD EPYC, Intel Xeon)."]}